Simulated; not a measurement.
{"what": "The passage of one Mn atom through monolayer 1H-WSe₂ with no defect, at 2% biaxial tension.", "series": ["Metals through monolayer 1H-WSe₂ with no defect, at 2% biaxial tension (the metal changes)", "Mn through monolayer 1H-WSe₂ with no defect, under biaxial tension (the strain changes)"], "method": "Plane-wave PAW DFT in our DFT code, with a smooth cutoff about 480 eV, Gaussian smearing of 0.01 eV, a dipole correction and a search for lower electronic states at each minimum and top. Structures, and every value that names no other method, are from r²SCAN+rVV10 on Γ alone, at its own lattice constant. The values of HSE06+rVV10, rev-vdW-DF2, RPBE are single points at those structures, and not their own minima or saddles. HSE06's rVV10 has our DFT code's own fitted damping. RPBE has no dispersion. Each value under energies includes the change that r²SCAN+rVV10 gave on a Γ-centred 3×3 k-mesh. The periodic cell is neutral, with one guest, and the sheet free-standing, with no substrate, metal film or field. Energies are static, with no zero-point or thermal terms, and with collinear spin and no spin–orbit coupling.", "search": "The learned potential PET-MAD-S 1.6 proposed the structures: it dropped the atom on up to ten spots of each face (or of one, where they're alike) and put it at 16 random places in the sheet, all within 2.5 Å of the cell's middle, and relaxed 14 ways through, of which 3 had their minima relaxed in DFT. The minima and tops given here were then relaxed in r²SCAN+rVV10, with every atom free and the cell fixed, the tops by a climbing elastic band. The atom was also dropped on any of the usual sites that those lacked, and straight over the potential's best landing, in r²SCAN+rVV10 itself. The path is the lowest over all those hops, which may be joined through copies by symmetry. Hops that looked far lower than the highest weren't climbed. No path was tried on which the atom stays behind in place of one of the sheet's, so a lower route may exist. The landings and the path were chosen on the coarser k-mesh. In choosing the deepest minimum, one more within 0.15 eV of the lowest was also compared on the finer one.", "lab_check": "The barriers are unchecked, as we found no measured one for a metal's passage through a known opening. Against related measurements, mostly on supported sheets or bulk crystals, r²SCAN+rVV10 missed two of our marks. Taking a top under the free atom's energy plus 0.3 eV as passable, it gave 4 of 5 reported outcomes (3 of them inferred with DFT's help), but not the only one that was blocked, Au at bilayer silica. For K on graphene it gave a binding 46% (0.46 eV) stronger, and a height just over 7% lower, than those on graphite, against marks of 25% and 7%. It met our marks on 6 bond lengths in graphene's holes (1.2% off on average; 4 are EXAFS fits of N-doped carbon powders) and on adatoms' sites and magnetism (5 of 6 right, but not Co's site).", "known_errors": "The search can miss a lower path or minimum. A second one, with other random starts and twice the effort, moved 5 of 58 random cases' barriers by over 0.1 eV: one down by 0.4 eV (53%), and four up by 8 to 14%. Another learned potential led DFT to a barrier over 0.1 eV lower in 2 of 27 (by 4 to 5%), and to such a deeper minimum in 1 of 28 (by 7% of its binding). Cells about twice as large moved 10 barriers by 0.05 eV on average (1.5% of their mean, but 45% of the smallest), and their binding energies by up to 7%, though the cases that depend most on the k-mesh weren't among them. In 4 cases VASP, on the same structures, differed by up to 0.02 eV in the barrier (at most 8%) and up to 0.13 eV in the binding energy (29% of that one).", "definitions": "A minimum counts if the guest has pulled none of the sheet's atoms from its place, or else only where no other was found. A landing is the lowest such one that an atom dropped from that side relaxed into, which can lie within the sheet, or at which the proposed paths stopped at over 2.2 Å from the middle on that side, if the way from there has the same top. A barrier is the path's top over that landing, so it leaves out the energy to get away again afterwards. The binding energy is the free atom's and the empty sheet's, less that of the deepest minimum that counts, which needn't lie on the path. A height is over the sheet's middle plane, as that lies about the atom. The solid metal is Mn started in its antiferromagnetic γ form, which in r²SCAN+rVV10 slides to bcc.", "empty_sheet": {"cell": "W27Se54", "unstrained_lattice_constant_A": 3.299, "faces_are_alike": true, "widest_straight_channel_radius_to_the_nuclei_A": 1.94, "cell_moment_muB": {"r²SCAN+rVV10": 0.0, "HSE06+rVV10": 0.0, "rev-vdW-DF2": 0.0, "RPBE": 0.0}, "highest_filled_and_lowest_empty_level_from_the_upper_vacuum_eV": {"r²SCAN+rVV10": [-5.44, -3.98], "HSE06+rVV10": [-5.65, -3.86]}}, "free_atom_moment_muB": {"r²SCAN+rVV10": 5.0, "HSE06+rVV10": 5.0, "rev-vdW-DF2": 5.0, "RPBE": 5.0}, "outcome": "In r²SCAN+rVV10 the cell's moment is 5 μB at the upper landing and 3 at the top, so the barrier assumes that the spin changes freely on the way.", "energies": {"barrier_from_above_eV": {"r²SCAN+rVV10": 1.05, "HSE06+rVV10": 1.23, "rev-vdW-DF2": 0.64, "RPBE": 0.79}, "binding_energy_eV": {"r²SCAN+rVV10": 0.72, "HSE06+rVV10": -0.05, "rev-vdW-DF2": 1.16, "RPBE": 0.26}, "top_over_the_free_atom_eV": {"r²SCAN+rVV10": 0.37, "HSE06+rVV10": 0.81, "rev-vdW-DF2": 0.29, "RPBE": 0.9}, "top_over_the_deepest_minimum_eV": {"r²SCAN+rVV10": 1.09, "HSE06+rVV10": 0.76, "rev-vdW-DF2": 1.45, "RPBE": 1.16}, "deepest_minimum_over_the_solid_metal_eV": {"r²SCAN+rVV10": 2.73}, "top_over_the_solid_metal_eV": {"r²SCAN+rVV10": 3.83}}, "agreement": {"barrier_from_above": "The 4 functionals span 0.59 eV (56% of r²SCAN+rVV10's value), and agree on the sign.", "binding_energy": "The 4 functionals span 1.21 eV (168% of r²SCAN+rVV10's value), and differ in sign.", "top_over_the_free_atom": "The 4 functionals span 0.61 eV (165% of r²SCAN+rVV10's value), and agree on the sign."}, "rates": {"about": "log₁₀ of the passages a second of an atom at the upper landing, by Arrhenius's law with an assumed, and not calculated, attempt frequency of 10¹³ per second. It leaves out getting away on the far side, and the atom's leaving by easier ways.", "at_100_C": {"r²SCAN+rVV10": -1.2, "HSE06+rVV10": -3.6, "rev-vdW-DF2": 4.4, "RPBE": 2.3, "spread_in_decades": 8.0}, "at_400_C": {"r²SCAN+rVV10": 5.1, "HSE06+rVV10": 3.8, "rev-vdW-DF2": 8.2, "RPBE": 7.1, "spread_in_decades": 4.4}}, "landing_from_above": {"height_A": 3.31, "nearest_neighbours_A": {"Se": [2.64, 2.64, 2.64], "W": [3.3]}, "guest_hirshfeld_moment_muB": 5.38, "guest_bader_charge_e": 0.7, "largest_move_of_a_sheet_atom_A": 0.07, "cell_moment_muB": {"r²SCAN+rVV10": 5.0, "HSE06+rVV10": 5.0, "rev-vdW-DF2": 5.0, "RPBE": 5.0}, "about_the_moments": "On the finer k-mesh r²SCAN+rVV10 gives the cell 5.44 μB, so these moments, and the splitting of any levels, come partly from the coarser one.", "highest_filled_and_lowest_empty_level_from_the_upper_vacuum_eV": {"r²SCAN+rVV10": [-3.96, -3.86], "HSE06+rVV10": [-4.02, -3.73]}}, "deepest_minimum": {"height_A": 0.14, "nearest_neighbours_A": {"W": [2.34, 2.34, 2.34], "Se": [2.48, 2.48, 2.48, 2.6, 2.6, 2.6]}, "guest_hirshfeld_moment_muB": 2.48, "guest_bader_charge_e": 0.58, "largest_move_of_a_sheet_atom_A": 0.39, "cell_moment_muB": {"r²SCAN+rVV10": 3.0, "HSE06+rVV10": 3.0, "rev-vdW-DF2": 3.0, "RPBE": 3.0}, "highest_filled_and_lowest_empty_level_from_the_upper_vacuum_eV": {"r²SCAN+rVV10": [-4.67, -4.04], "HSE06+rVV10": [-4.92, -3.94]}}, "top_of_the_path": {"height_A": 2.13, "nearest_neighbours_A": {"Se": [2.23, 2.34], "W": [2.53]}, "guest_hirshfeld_moment_muB": 3.85, "guest_bader_charge_e": 0.8, "sheet_bonds_opened": ["Se–W from 2.54 to 3.66 Å"], "largest_move_of_a_sheet_atom_A": 0.88, "cell_moment_muB": {"r²SCAN+rVV10": 3.0, "HSE06+rVV10": 3.0, "rev-vdW-DF2": 3.0, "RPBE": 3.0}, "highest_filled_and_lowest_empty_level_from_the_upper_vacuum_eV": {"r²SCAN+rVV10": [-4.23, -3.88], "HSE06+rVV10": [-4.45, -3.75]}, "energy_of_bending_the_sheet_alone_eV": 2.92}, "path": {"about": "From above to below, in r²SCAN+rVV10, without the finer mesh. Energies count from the landing from above, and the images' include the smearing's entropy.", "steps": [{"minimum_eV": 0.0, "height_A": 3.31, "nearest_neighbours_A": {"Se": [2.64, 2.64, 2.64], "W": [3.3]}}, {"hop": "climbed", "top_eV": 1.11, "images_height_A": [3.31, 2.49, 2.13, 1.75, 1.26], "images_eV": [0.0, 0.61, 1.11, 0.76, 0.43], "images_cell_moment_muB": [5.0, 3.0, 3.0, 3.0, 3.0]}, {"minimum_eV": 0.43, "height_A": 1.26, "nearest_neighbours_A": {"Se": [2.26, 2.36, 2.37], "W": [2.4, 2.51, 2.69]}}, {"hop": "climbed", "top_eV": 0.44, "images_height_A": [1.26, 1.2, 1.05, 0.61, 0.28, -0.01], "images_eV": [0.43, 0.44, 0.28, 0.2, 0.09, 0.07], "images_cell_moment_muB": [3.0, 3.0, 3.0, 3.0, 3.0, 3.0]}, {"minimum_eV": 0.07, "height_A": -0.01, "nearest_neighbours_A": {"W": [2.34, 2.34, 2.34], "Se": [2.53, 2.53, 2.53, 2.54, 2.54, 2.54]}}, {"hop": "a copy of another by symmetry", "top_eV": 0.44, "images_height_A": [0.01, -0.28, -0.61, -1.05, -1.2, -1.26], "images_eV": [0.07, 0.09, 0.2, 0.28, 0.44, 0.43], "images_cell_moment_muB": [3.0, 3.0, 3.0, 3.0, 3.0, 3.0]}, {"minimum_eV": 0.43, "height_A": -1.26, "nearest_neighbours_A": {"Se": [2.26, 2.36, 2.37], "W": [2.4, 2.51, 2.69]}}, {"hop": "a copy of another by symmetry", "top_eV": 1.11, "images_height_A": [-1.26, -1.75, -2.13, -2.49, -3.31], "images_eV": [0.43, 0.76, 1.11, 0.61, 0.0], "images_cell_moment_muB": [3.0, 3.0, 3.0, 3.0, 5.0]}, {"minimum_eV": 0.0, "height_A": -3.31, "nearest_neighbours_A": {"Se": [2.64, 2.64, 2.64], "W": [3.3]}}], "higher_paths_tops_eV": [1.43]}, "structures": {"about": "Cartesian positions in Å, from r²SCAN+rVV10, of the guest and of 24 of the sheet's atoms about its way.", "cell": [[15.143, 8.743, 0.0], [-15.143, 8.743, 0.0], [0.0, 0.0, 17.0]], "empty": ["W 3.37 1.94 0.00", "W 0.00 1.94 0.00", "Se 1.68 0.97 1.64", "Se 1.68 0.97 -1.64", "Se 0.00 3.89 1.64", "Se 0.00 3.89 -1.64", "W -3.36 -3.89 0.00", "Se -1.68 -4.86 1.64", "Se -1.68 -4.86 -1.64", "W 0.00 -3.89 0.00", "W -1.68 -0.97 0.00", "Se 0.00 -1.94 1.64", "Se 0.00 -1.94 -1.64", "W 1.68 -0.97 0.00", "Se 3.37 -1.94 1.64", "Se 3.37 -1.94 -1.64", "W -5.05 -0.97 0.00", "Se -3.37 -1.94 1.64", "Se -3.37 -1.94 -1.64", "Se -5.05 0.97 1.64", "Se -5.05 0.97 -1.64", "W -3.37 1.94 0.00", "Se -1.68 0.97 1.64", "Se -1.68 0.97 -1.64"], "landing_from_above": ["Mn -1.68 -0.97 3.36", "W 3.37 1.95 0.00", "W 0.04 1.95 0.01", "Se 1.71 0.99 1.66", "Se 1.69 0.98 -1.64", "Se 0.01 3.90 1.64", "Se 0.01 3.88 -1.64", "W -3.35 -3.93 0.01", "Se -1.68 -4.89 1.66", "Se -1.68 -4.87 -1.64", "W -0.01 -3.93 0.01", "W -1.68 -0.97 0.06", "Se 0.06 -1.98 1.66", "Se -0.01 -1.94 -1.59", "W 1.71 -0.94 0.01", "Se 3.39 -1.94 1.64", "Se 3.36 -1.94 -1.64", "W -5.08 -0.94 0.01", "Se -3.43 -1.98 1.66", "Se -3.36 -1.94 -1.59", "Se -5.08 0.99 1.66", "Se -5.06 0.98 -1.65", "W -3.41 1.95 0.01", "Se -1.68 1.04 1.66", "Se -1.68 0.96 -1.59"], "deepest_minimum": ["Mn 0.00 0.00 0.17", "W 3.41 1.97 0.01", "W 0.00 2.33 0.02", "Se 1.72 1.00 1.65", "Se 1.68 0.97 -1.55", "Se 0.00 4.09 1.75", "Se 0.00 4.07 -1.74", "W -3.43 -3.91 0.00", "Se -1.71 -4.86 1.64", "Se -1.70 -4.85 -1.64", "W 0.00 -3.93 0.01", "W -2.02 -1.17 0.02", "Se 0.00 -1.99 1.64", "Se 0.00 -1.95 -1.55", "W 2.02 -1.17 0.02", "Se 3.54 -2.05 1.75", "Se 3.52 -2.03 -1.74", "W -5.10 -1.02 0.00", "Se -3.54 -2.05 1.75", "Se -3.52 -2.03 -1.74", "Se -5.07 0.95 1.64", "Se -5.05 0.95 -1.64", "W -3.41 1.97 0.01", "Se -1.72 0.99 1.65", "Se -1.68 0.97 -1.55"], "top_of_the_path": ["Mn -0.76 -0.64 2.28", "W 3.34 1.92 0.07", "W -0.08 2.01 0.06", "Se 1.62 0.96 1.74", "Se 1.63 0.87 -1.48", "Se -0.02 3.98 1.64", "Se 0.01 3.88 -1.65", "W -3.35 -3.85 0.06", "Se -1.69 -4.90 1.71", "Se -1.64 -4.81 -1.57", "W 0.06 -3.99 0.13", "W -1.95 -0.75 0.04", "Se 0.57 -2.43 2.10", "Se -0.05 -1.89 -1.29", "W 1.84 -1.08 0.21", "Se 3.58 -2.03 1.74", "Se 3.37 -1.96 -1.59", "W -5.08 -0.99 -0.01", "Se -3.44 -1.91 1.72", "Se -3.39 -1.96 -1.65", "Se -5.12 1.00 1.58", "Se -5.08 0.95 -1.69", "W -3.45 2.03 -0.07", "Se -1.87 1.33 1.71", "Se -1.72 1.08 -1.66"]}, "run_times": ["relaxation with r²SCAN+rVV10 in our DFT code (3 atoms): 8 s on 8 vCPUs (AMD EPYC).", "starting structures, relaxed by the learned potential PET-MAD-S 1.6 (81 atoms): 60 s on 4 vCPUs (AMD EPYC).", "r²SCAN+rVV10 relaxations in our DFT code, with searches for lower electronic states, 12 runs (81 to 82 atoms): 211 to 2,449 s each on 16 vCPUs (AMD EPYC, AMD EPYC 9755, Intel Xeon).", "a search for resting places and paths, by the learned potential PET-MAD-S 1.6 (82 atoms): 1,254 s on 8 vCPUs (Intel Xeon).", "r²SCAN+rVV10 climbing elastic band in our DFT code, with a search for lower electronic states at its top, 6 runs (82 atoms): 1,088 to 3,298 s each on 16 vCPUs (AMD EPYC, Intel Xeon).", "single points in our DFT code, with searches for lower electronic states, by r²SCAN+rVV10, rev-vdW-DF2, RPBE, 5 runs (1 to 82 atoms): 38 to 2,689 s each on 16 vCPUs (AMD EPYC, AMD EPYC 9755, Intel Xeon).", "HSE06+rVV10 single point in our DFT code, started from r²SCAN+rVV10's, with searches for lower electronic states, 4 runs (81 to 82 atoms): 44 to 80 s each on one H100.", "single points in our DFT code, with searches for lower electronic states, by r²SCAN+rVV10 (81 atoms): 335 s on 16 vCPUs (AMD EPYC 9755).", "HSE06+rVV10 single point in our DFT code, started from r²SCAN+rVV10's, with searches for lower electronic states (1 atoms): 14 s on one H200.", "r²SCAN+rVV10 relaxation of the solid metal in our DFT code (2 atoms): 13 s on 8 vCPUs (AMD EPYC)."]}